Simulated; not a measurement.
{"formula": "K2Sn2Se5", "space_group": "C2/c", "property": "band gap", "method": {"name": "HSE06, without phonons or spin–orbit coupling, but for the values that name the coupling", "program": "dft", "known_error": "In our tests on 150 semiconductors to which it gave 1 to 4 eV, HSE06 missed the measured gap by 0.3 eV on average, and was up to about 1 eV too narrow in ionic ones."}, "notes": ["HSE06's band edges were sought on its k-mesh, at points where the ground state's bands lie at or near their edges, and where its own levels pointed to a narrower gap. So a place that symmetry doesn't fix is usually taken from those bands, and is only rough.", "The change that spin–orbit coupling makes to the gap is from HSE06 made self-consistent with it.", "Coordinates of k are in the reciprocal axes of the conventional cell."], "structure": {"cell": {"a": 11.564, "b": 8.068, "c": 12.033, "beta": 108.19}, "sites": [["K", "8f", 0.2331, 0.1656, 0.3193], ["Sn", "8f", 0.0946, 0.3453, 0.941], ["Se", "4e", 0, 0.8282, 0.25], ["Se", "8f", 0.0205, 0.3622, 0.1219], ["Se", "8f", 0.1948, 0.042, 0.0394]], "relaxed_in": "r²SCAN+rVV10", "starting_structure": "a calculated one from the Materials Project"}, "values": {"band_gap_eV": 1.68, "gap_type": "indirect", "valence_top_at": "zone-boundary point k = (1, 0, 0)", "conduction_bottom_at": "Γ", "least_direct_gap_eV": 1.85, "least_direct_gap_at": "near k = (0, 0.25, 0)", "band_gap_with_spin_orbit_eV": 1.68, "least_direct_gap_with_spin_orbit_eV": 1.83}, "ground_state": {"method": "r²SCAN+rVV10", "program": "dft", "energy_above_hull_meV_per_atom": 0, "band_gap_eV": 1.28, "band_gap_with_spin_orbit_eV": 1.28, "magnetic_order": "none"}, "run_times": {"this_property": ["HSE06 single point with band energies (18 atoms, 30 k-points, bands at 7 k-points): 49 s on 32 vCPUs (AMD EPYC).", "HSE06 single point with band energies (18 atoms, 9 k-points, bands at 2 k-points): 30 s on 16 vCPUs (AMD EPYC).", "HSE06+SOC single point with band energies (18 atoms, 9 k-points, bands at 2 k-points): 2.0 min on 32 vCPUs (AMD EPYC).", "Together these used 99 vCPU-minutes."]}}